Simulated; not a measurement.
{"formula": "NbSi2", "space_group": "P6_222", "property": "pair of antisites", "of": {"defect": "Nb and Si on each other's sites", "charge": 0}, "method": {"name": "r²SCAN supercell, relaxed in a fixed cell", "program": "dft", "known_error": "It wasn't checked against measurement; in seven tests a larger cell changed it by up to 0.34 eV, and may change it by more where the two atoms aren't neighbours or leave their sites."}, "notes": ["Two nearby atoms of unlike elements, from among Nb and Si, were exchanged in a supercell of 72 atoms that repeats every 9.6 Å, and all atoms were relaxed in the fixed cell."], "structure": {"cell": {"a": 4.796, "c": 6.579}, "sites": [["Nb", "3c", 0.5, 0, 0], ["Si", "6i", 0.1584, 0.3168, 0]], "relaxed_in": "r²SCAN", "starting_structure": "a measured one from the Crystallography Open Database"}, "values": {"energy_to_exchange_two_nearby_atoms_eV": 4.74}, "ground_state": {"method": "r²SCAN", "program": "dft", "energy_above_hull_meV_per_atom": 0, "magnetic_order": "none"}, "notes_on_the_results": {"notes": ["The cheapest pair is Nb–Si (2.74 Å), whose exchange takes 4.74 eV.", "The mean distance to the atoms that were nearest to each site goes from 2.71 to 2.77 Å with Si on Nb's site and from 2.70 to 2.88 Å with Nb on Si's site. The distances that shorten by 0.4 Å or more, to under 3.6 Å, are 2 Nb–Si from 3.21 to 2.71 Å, 1 Nb–Si from 3.25 to 2.80 Å, 1 Nb–Nb from 4.21 to 3.52 Å, 1 Si–Si from 2.84 to 2.43 Å and 1 Si–Si from 3.34 to 2.85 Å. Besides, 1 Si and 1 Nb move by 0.7 to 0.8 Å.", "A learned potential (PET-OMat) gave DFT its first guesses, and found no other low minimum by pushing the atoms around this pair, leaving aside any in which it goes back. Also relaxed: Nb–Si (2.61 Å), 0.18 eV higher; Nb–Si (2.84 Å), 0.27 eV higher."]}, "run_times": {"this_property": ["The learned potential PET-OMat, relaxations of a supercell with an antisite pair (72 atoms, 3 defect positions): 32 s on 16 vCPUs (AMD EPYC).", "r²SCAN relaxation in a fixed cell, 4 runs (72 atoms, 18 k-points): from 2.1 min (5 steps) to 9.1 min (7 steps) on 16 vCPUs (AMD EPYC), summing to 25 min.", "r²SCAN single point, 7 runs (72 atoms): from 1.8 min (18 k-points, spin-polarised) to 21 min (180 k-points) on 16 vCPUs, summing to 39 min.", "r²SCAN single point, 2 runs (9 atoms): 3 s (144 k-points) and 14 s (1,440 k-points) on 4 vCPUs (AMD EPYC).", "Together these used 17 vCPU-hours.", "Its runs, timed or not, include those on the perfect crystal."]}}